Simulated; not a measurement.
{"formula": "Ti4BBi", "space_group": "P2_1/m", "property": "magnetic moments under pressure", "method": {"name": "r²SCAN, from cells of slightly less and more volume with the shape and atoms relaxed, at 0 K", "program": "dft", "known_error": "In our tests of r²SCAN on three strongly magnetic metals, the net moment's fall with pressure was within 12% of the measured one in two of them, but three times too small in YFe₂, and in 29 crystals whose d ln m/d ln V was 1 or more, another meta-GGA found no magnetic order in half, and typically differed by a factor of two in the rest."}, "notes": ["The values leave out spin–orbit coupling.", "The remaining notes are on the crystal's structure and ground state.", "r²SCAN can give a metal moments that are too large, or that the real one lacks, and can choose the wrong order."], "caution": "Some of these results are doubtful; see the notes after them.", "values": {"log_moment_slope_with_log_volume": 2.31, "hydrostatic_bulk_modulus_GPa": 110}, "structure": {"cell": {"a": 4.807, "b": 5.613, "c": 7.436, "beta": 100.72}, "sites": [["Ti", "2e", 0.1279, 0.25, 0.0417], ["Ti", "2e", 0.8137, 0.25, 0.6958], ["Ti", "4f", 0.3303, 0.5039, 0.7802], ["B", "2e", 0.6327, 0.25, 0.9673], ["Bi", "2e", 0.2321, 0.25, 0.4253]], "relaxed_in": "r²SCAN", "starting_structure": "a calculated one from the Alexandria database"}, "ground_state": {"method": "r²SCAN", "program": "dft", "energy_above_hull_meV_per_atom": 104, "magnetic_order": "antiferromagnetic"}, "notes_on_the_results": {"notes": ["With 2% less and more volume (steps of 0.02 in ln V), and the shape and atoms relaxed, in the same magnetic order, the pressure changes by +2.31 and −2.10 GPa, which is a bulk modulus of 110 GPa. Each 1% of volume changes a by 0.30%, b by 0.36% and c by 0.33%, and the angles too.", "The integral of the spin density's size, which is 0.31 μB per atom, changes by −4.63% when squeezed and by +4.62% when stretched, so d ln m/d ln V is 2.31.", "Its elastic constants didn't settle whether the structure is mechanically stable, and these results are for it with its symmetry kept."]}, "run_times": {"this_property": ["r²SCAN relaxation in a fixed cell, 7 runs (24 atoms, 240 k-points, spin-polarised): from 51 s (3 steps) to 4.0 min (6 steps) on 16 vCPUs, summing to 17 min."]}}